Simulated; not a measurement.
{"formula": "Tl2SnAs2S6", "space_group": "P-3", "property": "band gap", "method": {"name": "HSE06, without phonons or spin–orbit coupling, but for the values that name the coupling", "program": "dft", "known_error": "In our tests on 150 semiconductors to which it gave 1 to 4 eV, HSE06 missed the measured gap by 0.3 eV on average, and was up to about 1 eV too narrow in ionic ones."}, "notes": ["HSE06's band edges were sought on its k-mesh, at points where the ground state's bands lie at or near their edges, and where its own levels pointed to a narrower gap. So a place that symmetry doesn't fix is usually taken from those bands, and is only rough.", "The change that spin–orbit coupling makes to the gap is from HSE06 made self-consistent with it.", "Coordinates of k are in the reciprocal axes of the conventional cell."], "values": {"band_gap_eV": 1.67, "gap_type": "indirect", "valence_top_at": "near k = (0.33, 0.33, 0.04)", "conduction_bottom_at": "A", "least_direct_gap_eV": 1.8, "least_direct_gap_at": "A", "band_gap_with_spin_orbit_eV": 1.65, "least_direct_gap_with_spin_orbit_eV": 1.78}, "structure": {"cell": {"a": 6.685, "c": 7.156}, "sites": [["Tl", "2d", "1/3", "2/3", 0.3831], ["Sn", "1a", 0, 0, 0], ["As", "2d", "1/3", "2/3", 0.9253], ["S", "6g", 0.1203, 0.3346, 0.7679]], "relaxed_in": "r²SCAN+rVV10", "starting_structure": "a measured one from the Crystallography Open Database"}, "measured": ["The measured optical gap is 1.68 eV, at an unstated temperature, by diffuse reflectance, taken here to be of the form with space group P-3 (Iyer, thesis, 2004).", "A measured optical gap includes the effect of vibrations, which usually narrow it, by as much as 1 eV in the widest gaps. The exciton's binding lowers it too, and only some calculations include that. It can lie above a calculated one where the gap is indirect or forbidden, or where it is read from a Tauc plot, which depends on the kind of transition that is assumed."], "ground_state": {"method": "r²SCAN+rVV10", "program": "dft", "energy_above_hull_meV_per_atom": 0, "band_gap_eV": 1.26, "band_gap_with_spin_orbit_eV": 1.24, "magnetic_order": "none"}, "run_times": {"this_property": ["HSE06 single point with band energies, 2 runs (11 atoms, bands at 2 k-points): 46 s (18 k-points) and 1.8 min (4×4×4 k-mesh) on 16 vCPUs (AMD EPYC).", "HSE06+SOC single point with band energies (11 atoms, 18 k-points, bands at 2 k-points): 3.8 min on 16 vCPUs (AMD EPYC).", "Together these used 1.7 vCPU-hours."]}}